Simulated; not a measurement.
{"formula": "CuSe6F2", "space_group": "P-1", "property": "lattice thermal conductivity", "of": {"temperature_K": 600}, "method": {"name": "the phonons' Boltzmann equation by relaxation times, with three-phonon and isotope scattering but none by spins, and wave-like tunnelling between branches, on forces from r²SCAN+rVV10", "program": "The DFT code and phono3py 4.13, with our own scripts for the force constants", "known_error": "In our tests near 300 K, some in PBEsol, crystals that were too anharmonic for this method or had imaginary modes came out at 0.3 to 4 times the measured value."}, "notes": ["The crystal is taken as perfectly ordered, and any mixing of its elements on one kind of site, as in a solid solution, would usually lower the conductivity, and greatly if their masses differ widely.", "The forces are those of the antiferromagnetic state that was calculated, at 0 K. Heat that the spins carry is left out, and so is their scattering of phonons. That scattering would lower the lattice's part, above all where the spins are disordered. In our test at 300 K, MnF₂, MnO and MnTe, and NiO and Fe₂O₃ with a U, came out at 0.7 to 1.4 times their measured conductivities, but Cr₂O₃ at 3.4 times.", "An element's sites are numbered in the order in which the structure lists them.", "Wavevectors q are in the reciprocal axes of the conventional cell.", "The remaining notes are on the crystal's structure and ground state.", "Without a U, the gap in r²SCAN+rVV10 of a compound with moments on an open d shell can be several times too narrow.", "r²SCAN+rVV10 can choose the wrong magnetic order, or give one to a crystal that really has none."], "caution": "Some of these results are doubtful; see the notes after them.", "structure": {"cell": {"a": 4.2, "b": 7.05, "c": 7.146, "alpha": 76.4, "beta": 104.73, "gamma": 96.57}, "sites": [["Cu", "1a", 0, 0, 0], ["Se", "2i", 0.2104, 0.7858, 0.5229], ["Se", "2i", -0.0128, 0.4238, 0.2229], ["Se", "2i", 0.203, 0.2753, 0.7567], ["F", "2i", 0.3572, 0.0581, 0.1886]], "relaxed_in": "r²SCAN+rVV10", "starting_structure": "a calculated one from the Alexandria database"}, "values": {"conductivity_W_per_m_K": null}, "ground_state": {"method": "r²SCAN+rVV10", "program": "dft", "energy_above_hull_meV_per_atom": 111, "magnetic_order": "antiferromagnetic"}, "notes_on_the_results": {"notes": ["The conductivity isn't settled, since the fitted force constants give imaginary phonons, among them one of 11i cm⁻¹ at q = (1/3, 1/3, −1/3) (in the Brillouin zone of P-1), with 48% of its kinetic energy on Se (18% on Se1 and 18% on Se3), 27% on F and 26% on Cu, so the crystal may be unstable at 0 K in this method, though the error from the fit or the k-points can be as large in a soft mode.", "With the imaginary modes simply left out, phono3py gives 0.34 W/(m K) at 600 K, as a mean over directions, with principal values from 0.18 to 0.54. That is by relaxation times and tunnelling, and without four-phonon scattering. It may be far off, and counts as no value. In our test in DFT, five real crystals with modes of up to 110i cm⁻¹ came out at 0.3 to 1.9 times their measured conductivities.", "In its harmonic spectrum, by frozen waves, a mode at Γ or on the zone's boundary is too soft, beside the calculation's noise, to be sure of its frequency or that it's real.", "The remaining notes are on the crystal's structure and ground state.", "The crystal's relaxation moved far from the starting structure.", "Started from a learned potential's guess instead, DFT relaxes the crystal into another form, with space group C2/m and 21.99 Å³ per atom, which is 10 meV per atom lower, and which the energy above the hull doesn't count."]}, "run_times": {"this_property": ["Drawing of randomly displaced supercells: 2 s on 4 vCPUs (Intel Xeon).", "r²SCAN+rVV10 single point, 82 runs (spin-polarised): from 19 s (54 atoms, 4 k-points) to 2.3 min (90 atoms, 6 k-points) on 16 vCPUs (AMD EPYC), summing to 83 min.", "PBEsol+U single point, 3 runs (18 atoms, spin-polarised): from 9 s (36 k-points) to 28 s (144 k-points) on 16 vCPUs (AMD EPYC), summing to 47 s.", "PBEsol+U single point, 2 runs (18 atoms, 18 k-points, spin-polarised, light settings): 15 s each on 4 vCPUs (AMD EPYC).", "PBEsol+U search for the lowest filling of the orbitals, 2 runs (18 atoms, 8 k-points, spin-polarised, light settings): 12 to 18 s each on 4 vCPUs (AMD EPYC).", "PBEsol+U relaxation, 2 runs (18 atoms, spin-polarised): 67 s (60 k-points, 15 steps) and 70 s (294 k-points, 2 steps) on 16 vCPUs (AMD EPYC).", "PBEsol+U single point with band energies, 3 runs (18 atoms, 294 k-points, spin-polarised): from 64 s (bands at 15 k-points) to 2.0 min (bands at 365 k-points) on 16 vCPUs (AMD EPYC), summing to 4.4 min.", "phono3py, harmonic phonons, after a fit of force constants to given forces (9 atoms, 1,053 q-points): 79 s on 16 vCPUs (AMD EPYC).", "phono3py, phonon Boltzmann transport by relaxation times with three-phonon scattering, after a fit of force constants to given forces (9 atoms, 1,053 q-points): 5.3 min on 16 vCPUs (AMD EPYC).", "Together these used 26 vCPU-hours."]}}